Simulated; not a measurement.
{"property": "migration barrier, by several methods", "host": "HfSiO4", "host_structure": "zircon-type", "defect": "interstitial Na", "charge": 1, "unpaired_electrons": 0, "definition": "The highest point of the lowest path that was found on which the guest can travel without end in at least one direction, counted from the defect's lowest form (a form is a relaxed local minimum), at a fixed charge and spin. As for diffusion in equilibrium, the path needn't pass through that form, though a guest that starts there has to get out of it first. The guest may take a host atom's site while that atom stays beside it (within 3.3 Å for the lowest form, unless the path has a lower one, and about 4.7 Å on the way, or 0.3 Å more in the larger cell). It leaves out the energy to form the defect, and any trapping at others. That path is r²SCAN's, for travel along [0 0 1]. Only this charge was tried. It needn't be the stable one at a given Fermi level.", "in_every_method": "The structures are r²SCAN's, in fixed supercells on the host's r²SCAN lattice, and the other methods' values are at those. A method shares the doubts of those that it builds on. There is no zero-point, thermal or spin–orbit term, and the two functionals have no added dispersion term. The values are for supercells with no spin polarisation, and a state with opposite moments on two parts of the defect can be lower. A charged cell has a uniform background, and no correction, which would nearly cancel in a barrier.", "check_against_measurements": "The only measured barriers of interstitials in oxides were of H, Li and He in TiO₂, SnO₂ and In₂O₃. The methods agreed far better with each other than with those. The search can miss a lower form or path, which no later method would mend, and a measured barrier can include trapping or be along a harder direction.", "methods": [{"method": "r²SCAN", "program": "dft", "how": "Plane-wave PAW DFT, on the host's r²SCAN lattice, with the supercell fixed and all atoms free. Forms were relaxed from many starts and joined by climbing-image elastic bands, in r²SCAN at 420 eV, in 96 sites with one mean-value k-point. The search then went on from its low forms and hops in 324 sites with the Γ point. In all it took 62 relaxations and 29 bands in r²SCAN. r²SCAN's barrier is from single points on the deciding structures, at 520 eV with one mean-value k-point. Those runs were made earlier, and aren't among the times below.", "known_error": "It missed 5 measured barriers in oxides by 0.42 eV on average (at worst 1.16 too low).", "barrier_eV": 0.17}, {"method": "HSE06", "program": "dft", "how": "r²SCAN's value, plus the change from r²SCAN to HSE06 in self-consistent single points, in 96 sites at 520 eV with one mean-value k-point.", "known_error": "It missed 5 measured barriers in oxides by 0.44 eV on average (at worst 1.17 too low).", "barrier_eV": 0.17}, {"method": "RPA+ on r²SCAN's orbitals", "program": "dft", "how": "r²SCAN's value, plus the change from r²SCAN to exact exchange with random-phase correlation and a local short-range correction, evaluated once on r²SCAN's orbitals. That is for the whole cell of 96 sites at 500 eV, without the cores' correlation, at the one k-point (½, ½, 0).", "known_error": "It missed 5 measured barriers in oxides by 0.47 eV on average (at worst 1.16 too low). Another k-point moved its change by up to 0.24 eV in a test with a small gap, and by 0.03 or less in four others.", "barrier_eV": 0.18, "each_run_with_its_scf": ["28.2 minutes on 32 vCPUs, with 28 GiB", "29.7 minutes on 32 vCPUs, with 29 GiB"]}, {"method": "RPA+ on HSE06's orbitals", "program": "dft", "how": "HSE06's value, plus the change from HSE06 to exact exchange with random-phase correlation and a local short-range correction, evaluated once on HSE06's orbitals. That is for the whole cell of 96 sites at 500 eV, without the cores' correlation, at the one k-point (½, ½, 0).", "known_error": "It missed 5 measured barriers in oxides by 0.47 eV on average (at worst 1.16 too low). Other k-points moved its change by up to 0.05 eV in five hops in Si and Ge.", "barrier_eV": 0.17, "each_run_with_its_scf": ["39.2 minutes on 32 vCPUs, with 43 GiB", "37.6 minutes on 32 vCPUs, with 42 GiB"]}, {"method": "CCSD(T) embedded in RPA+", "program": "dft", "how": "The value in RPA+ on HSE06's orbitals, plus the change when coupled cluster with singles, doubles and perturbative triples replaces it for 56 electrons on and around 1 Na and 6 O, in the same cell and at the same k-point. It keeps about 8 to 11 virtual natural orbitals for each occupied one, with an MP2 correction for more. The rest of the crystal stays in RPA+.", "known_error": "It missed 5 measured barriers in oxides by 0.46 eV on average (at worst 1.13 too low). A larger region or more virtual orbitals moved it by up to 0.03 eV in five simple closed-shell hops.", "barrier_eV": 0.17, "each_run_with_its_scf_and_rpa": ["73.2 minutes on 32 vCPUs, with 43 GiB", "79.6 minutes on 32 vCPUs, with 43 GiB"]}], "warnings_in_those_runs": {"correlation_precision": "With these settings, the correlated method runs partly below double precision."}, "structures": {"about": "r²SCAN's places in the smaller cell, in Å, of the atoms near the change, at the minimum and then at the saddle, where like atoms are paired by nearness. The saddle needn't lie beside the minimum, so the arrows needn't show a single hop, and an atom's periodic image may be nearer to the guest than the place that is shown. A star marks CCSD(T)'s region.", "unit_cell_ang": [[6.582, 0.0, 0.0], [0.0, 6.582, 0.0], [0.0, 0.0, 5.971]], "supercell_ang": [[-6.582, 6.582, 5.971], [6.582, -6.582, 5.971], [6.582, 6.582, -5.971]], "atoms": ["Na* 0.00 0.00 0.00 → -0.05 0.12 -0.75", "O* -1.96 -0.29 0.31 → -1.78 -0.31 0.28", "O* 1.96 -0.29 -0.31 → 1.89 -0.27 -0.31", "O* -0.42 1.79 -1.14 → -0.44 2.06 -1.18", "O* -0.46 -1.41 -1.69 → -0.48 -1.61 -1.77", "O* 0.43 1.79 1.14 → 0.43 1.74 1.10", "O* 0.46 -1.41 1.69 → 0.43 -1.43 1.74", "Si -1.80 -1.54 -0.75 → -1.78 -1.61 -0.75", "Si 1.80 -1.54 0.75 → 1.73 -1.49 0.75", "O 1.65 0.61 -2.62 → 1.56 0.61 -2.59", "Hf 1.76 1.91 -0.77 → 1.79 1.96 -0.75", "Hf -1.75 1.92 0.77 → -1.71 1.89 0.77", "Si -1.64 1.82 -2.23 → -1.67 1.90 -2.24", "Hf 1.68 -1.49 -2.24 → 1.72 -1.53 -2.26", "O -1.67 0.60 -3.29 → -1.61 0.61 -3.23", "O -1.65 0.61 2.62 → -1.65 0.62 2.63", "Hf -1.68 -1.49 2.24 → -1.65 -1.47 2.24", "O -1.71 -2.71 0.34 → -1.74 -2.74 0.37", "O 1.71 -2.71 -0.34 → 1.69 -2.69 -0.34"]}, "run_times": ["r²SCAN single point, in the DFT code, 2 runs (97 atoms): 10 s each on 16 vCPUs (AMD EPYC).", "HSE06 single point, in the DFT code, 2 runs (97 atoms): 49 to 53 s each on 16 vCPUs (AMD EPYC).", "RPA+ single point on r²SCAN's orbitals, in the DFT code, 2 runs (97 atoms): 1,692 to 1,782 s each on 32 vCPUs (AMD EPYC).", "RPA+ single point on HSE06's orbitals, in the DFT code, 2 runs (97 atoms): 2,260 to 2,357 s each on 32 vCPUs (AMD EPYC).", "CCSD(T) within RPA+ single point on HSE06's orbitals, in the DFT code, 2 runs (97 atoms): 4,395 to 4,776 s each on 32 vCPUs (AMD EPYC)."]}